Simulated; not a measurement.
{"formula": "NbRhTe5", "space_group": "Cmcm", "property": "optical response and colour of a metal", "method": {"name": "r²SCAN+rVV10", "program": "dft", "known_error": "In our tests on 21 metals, its reflectance near 633 nm missed the measured one by 4 percentage points in the median, but by 19 to 28 in copper, TiN and AuAl₂, and in an earlier test by 38 in VN."}, "notes": ["The spectrum is that of independent particles, without local fields or spin–orbit coupling. The free electrons' damping isn't calculated, but taken as 0.1 eV. The transitions between bands are smeared by 0.1 eV, and their lifetimes, which would smooth peaks and dips, are left out.", "A reflectance is a flat surface's at normal incidence, and the colour is that of its mirror reflection in daylight. They and ε are means over polarisations. The film is free-standing and has that mean ε, and the sunlight is AM1.5G. The sphere is far smaller than the wavelength, and a value for a range is a mean over photon energy. The dip is the lowest clear local minimum from 390 to 750 nm, and its place is only rough.", "Local fields would change ε most for light polarised perpendicular to its layers.", "The lowest plasmon is taken as the first energy at which ε₁ rises through zero with an ε₂ under 2, or under 5 if that zero is sharp. The strongest peak of energy loss can lie far higher. Over 8 eV ε₁ often grazes zero, so the plasmon can be many eV wide, and another zero could have counted. Its energy hasn't been tested against measurement."], "values": {"unscreened_plasma_energy_of_free_electrons_eV": 3.03, "least_unscreened_plasma_energy_over_polarisations_eV": 1.94, "polarisation_of_plasmon_and_onset": "along a", "lowest_plasmon_eV": 18.35, "interband_onset_eV": null, "reflectance_percent": {"450 nm": 43, "550 nm": 42, "633 nm": 42, "650 nm": 42}, "permittivity_at_633_nm": {"ε1": 5.3, "ε2": 13}, "dip_in_reflectance": {"wavelength_nm": 600, "reflectance_percent": 41}, "interband_ε2": {"0.5 eV": 40, "0.75 eV": 18, "1 eV": 19, "1.25 eV": 19, "1.5 eV": 17, "2 eV": 13, "3 eV": 13, "5 eV": 7.0}, "colour_CIELAB": {"L*": 71, "a*": 0, "b*": -1, "C*": 1}, "sunlight_absorbed_by_an_opaque_piece_percent": 53, "daylight_through_a_10_nm_film_percent": 33, "width_of_hyperbolic_range_eV": 0.0, "absorption_of_a_small_sphere_in_water_um2_per_um3": {"400 to 700 nm": 13, "700 to 1350 nm": 6.1}, "mean_interband_ε2_from_800_to_2500_nm": 20}, "structure": {"cell": {"a": 3.664, "b": 13.256, "c": 15.643}, "sites": [["Rh", "4a", 0, 0, 0], ["Nb", "4c", 0, 0.4853, 0.25], ["Te", "4c", 0, 0.8249, 0.25], ["Te", "8f", 0, 0.0978, 0.1457], ["Te", "8f", 0, 0.3885, 0.0784]], "relaxed_in": "r²SCAN+rVV10", "starting_structure": "a calculated one, made by putting other elements into a structure from the Materials Project or the Crystallography Open Database and relaxing it with the learned potential PET-OMat"}, "ground_state": {"method": "r²SCAN+rVV10", "program": "dft", "energy_above_hull_meV_per_atom": 41, "magnetic_order": "none"}, "notes_on_the_results": {"notes": ["The free electrons' plasma energy is 3.03 eV (4.1 along a, 1.9 along b and 2.7 along c). The plasmon is given for light polarised along a, where the crystal conducts best. That polarisation's ε₁ first rises through zero at 0.98 eV, but with an ε₂ of 20 that is too damped to count as a plasmon. The lowest zero that is sharp, or has little loss, is the plasmon at 18.35 eV.", "For light polarised along a, the ε₂ of the transitions between bands is already over 1 at 0.3 eV, the lowest energy that is looked at, so no onset is given. A clear window, in which it stays under 1 just above the plasmon, is looked for only where the plasmon lies under 5 eV.", "At 633 nm, by axis, ε is 5.2 + 16i along a, 8.7 + 8.6i along b and 1.9 + 14i along c. Depending on the polarisation, it reflects 45% along a, 34% along b and 46% along c, a contrast of 11 points by the unrounded values.", "The absorption of a small sphere of it in water has no strong, clear peak between 0.5 and 5 eV, but rises to 70 μm² per μm³ by 5 eV. The sphere's plasmon needs ε₁ near −3.5 and a small ε₂.", "From 3.55 eV to 5.45 eV, ε₁ is negative for one polarisation and positive for another, and that is the widest of several such stretches. But to count as hyperbolic it has to be larger in size than ε₂ in both, and no such range is 0.05 eV wide. Within that stretch it comes nearest at 4.88 eV, where ε is −2.4 + 6.0i along a, 1.6 + 8.1i along b and −2.6 + 7.8i along c."]}, "run_times": {"this_property": ["r²SCAN+rVV10 single point with independent-particle optics (14 atoms, 225 k-points, 236 bands, k·p interpolation between the k-points): 2.3 min on 16 vCPUs (AMD EPYC)."]}}